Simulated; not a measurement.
{"formula": "Ag2PdO2", "space_group": "Immm", "property": "the gap in a hybrid made for molecules, with unscreened exchange at long range", "method": {"name": "a long-range corrected hybrid, starting from the crystal as relaxed in r²SCAN", "program": "dft", "settings": {"hybrid": "CAM-B3LYP"}, "run_in": "CAM-B3LYP", "as_run": ["The DFT code calculated the crystal as relaxed in r²SCAN, with no atom moved, in CAM-B3LYP, which has 19% exact exchange at short range and 65% at long range, with parameters fitted to molecules."], "in_general": "CAM-B3LYP (Yanai et al., 2004) and LC-ωPBE (Vydrov and Scuseria, 2006) lack a crystal's screening. Spin–orbit coupling and zero-point motion are left out. Allowing for those, in our tests CAM-B3LYP's gaps were 1 to 3 eV too wide in semiconductors and main-group oxides, and LC-ωPBE's 4 to 5, reaching 5 and 7 with partly filled d shells. CAM-B3LYP was within about 1 eV in alkali halides and alkaline-earth fluorides. The DFT code gives the levels and the moments. Our own scripts find the band edges, taking levels between the k-mesh's points from a like hybrid of shorter range."}, "notes": ["The DFT code calculated the crystal as relaxed in r²SCAN, with no atom moved, in CAM-B3LYP, which has 19% exact exchange at short range and 65% at long range, with parameters fitted to molecules."], "values": {"band_gap_by_CAM-B3LYP_in_eV": 4.14}, "structure": {"cell": {"a": 3.01, "b": 4.554, "c": 9.938}, "sites": [["Ag", "4i", 0, 0, 0.3576], ["Pd", "2a", 0, 0, 0], ["O", "4j", 0.5, 0, 0.1392]], "relaxed_in": "r²SCAN", "starting_structure": "a measured one from the Crystallography Open Database"}, "notes_on_the_results": {"notes": ["Band gap (CAM-B3LYP): 4.14 eV, indirect, from the zone-boundary point k = (0.5, 0.5, 0.5) to Γ. The least direct gap is 5.36 eV, at the zone-boundary point k = (0.5, 0.5, 0.5). r²SCAN's own gap is 0.26 eV, and its least direct gap is 1.13 eV. Here k is in the reciprocal axes of the conventional cell."]}, "run_times": {"this_calculation": ["CAM-B3LYP single point (5 atoms, 243 k-points): 16 s on 16 vCPUs (AMD EPYC).", "The DFT code, double-range-separated hybrid single point with band energies (5 atoms, 243 k-points, bands at 7 k-points): 69 s on 16 vCPUs (Intel Xeon).", "Together these used 23 vCPU-minutes."]}}